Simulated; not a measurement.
{"material": "amorphous SiO₂/largely crystalline HfO₂ with an oxide layer of 75% Ge and 25% Y", "family": "dipole layers between amorphous silica and largely crystalline hafnia", "design": {"dopant": "Ge", "codopant": "Y", "share": 25}, "added_cations_1e14_per_cm2": {"Ge": 5.44, "Y": 1.81}, "method": "Learned potentials made this structure. NEP89 quenched the two films, and PET-MAD relaxed them, and then, with every mass set to 25 u, melted the middle of the stack at 5000 K, held it at 3200 K for 4.5 ps, cooled it to 1400 K in 9 ps and then to 100 K, and relaxed it. r²SCAN at 500 eV (PAW, Γ point, dipole correction) then relaxed it for up to 12 steps, towards 0.12 eV/Å. Atoms tagged 0 stayed where the potentials put them, and those tagged 2 moved as one body. The undoped stacks' and crystalline oxides' values were calculated beforehand in the DFT code, with the same PAW files. A threshold shift is the vacuum step of a blank, which is the same stack with a layer of HfO₂, less this stack's.", "check_against_measurements": "This method missed its check: for six elements, differences between mean shifts were 0.32 V off, where 0.25 was allowed and predicting no change gives 0.44. That supports a large change's direction, and not its size. The other quantities are unchecked. No measured shift was compared for Ge. Measured with Y alone, in other stacks: −0.14 V for 0.1 nm of its oxide, and −0.22 V for 0.7 nm (Zheng et al., IEEE Transactions on Electron Devices, 2022).", "limits": "There is no silicon channel, gate metal or fixed charge, and the layer was put at the interface by hand. The potentials have no explicit long-range electrostatics. PET-MAD's energies favour large dipoles more than r²SCAN's do, so it probably exaggerates differences between layers. The slab's free faces can set its gap. The melt's height is fixed by an assumed volume for each oxide, which the added thickness mostly repeats.", "note": "This is one small glass. Its step scatters from glass to glass by 0.6 to 1.2 V, depending on the layer, so only the mean of many is a prediction. A state's shares are as the DFT code divides it among the atoms, and another division would give other shares.", "zero_of_the_shifts": "The blank only adds HfO₂ to HfO₂, which should shift nothing, yet its vacuum step lies 0.26 ± 0.05 V from that of the stack with no layer, for an unknown cause. So the zero of these shifts is unsure by about that much, and those from the blank were mostly more negative than the measured ones. This layer's mean shift is negative from the blank and positive from the stack with no layer, so the calculation doesn't show which way it moves a threshold.", "threshold_shift_of_all_cells_V": {"mean": -0.084, "standard_error": 0.071, "cells": 126, "mean_from_the_stack_with_no_layer": 0.177}, "r2SCAN": {"vacuum_step_hafnia_less_silica_eV": -2.013, "slab_gap_eV": 4.032, "highest_filled_state_shares": {"O": 0.95, "Si": 0.01, "Hf": 0.01, "Y": 0.01, "Ge": 0.02}, "lowest_empty_state_shares": {"O": 0.4, "Si": 0.0, "Hf": 0.6, "Y": 0.0, "Ge": 0.0}, "threshold_shift_V": 0.429, "largest_force_left_eV_per_angstrom": 0.104, "dopants": {"Ge": {"effective_coordination_number": 4.32, "oxygen_bond_angstrom": 1.794, "share_of_its_oxygens_on_Si": 0.17, "share_of_its_oxygens_on_Hf": 0.7}, "Y": {"effective_coordination_number": 4.56, "oxygen_bond_angstrom": 2.246, "share_of_its_oxygens_on_Si": 0.1, "share_of_its_oxygens_on_Hf": 0.8}}, "Si_O_Si_bridges": 45, "oxygens_on_one_Si": 6, "O_O_bonds": 0}, "structure_from_the_learned_potentials": {"cell_angstrom": [10.5, 10.5, 29.0], "elements": "O O Si O O O O Si O O O Si O O O Si O Si Si O O O O O O O Si O Si Si O O O Si O O Si O Si O Si O O O O Si O O Si O Si O O O O Si O O Si O O Si Si O O Si Si O Si Si O O O Hf O Hf O Hf Hf Hf Hf Hf O O O O O Hf O O O O O O O Hf O Hf O Hf O Hf O O Hf O Hf O Hf O O O Hf O O O O Hf O O O O O Hf O Hf Hf O O O Hf O Hf O O O O Hf O Hf O O O O Y O Ge Y O O O Ge O Ge Ge O O O O Ge O O O O O O Ge", "tags": "01110110011110011111010011011001010100000110011000001100011110110000110111122212122222121112121122212221112212111122212212121121121111112222212111111111111111111111111", "positions_angstrom": [[8.967, 6.445, 8.189], [10.293, 10.247, 13.119], [1.979, 3.141, 11.64], [4.736, 5.893, 12.31], [9.405, 0.626, 8.075], [5.831, 5.775, 14.786], [7.358, 6.25, 12.714], [9.169, 3.607, 6.32], [5.308, 5.463, 5.362], [6.033, 3.822, 12.973], [4.66, 10.255, 11.206], [7.452, 7.679, 11.87], [3.351, 7.972, 11.565], [7.286, 8.563, 7.953], [1.901, 3.538, 7.602], [0.546, 0.482, 11.907], [7.274, 0.277, 9.88], [2.057, 4.307, 8.977], [8.933, 0.046, 9.524], [2.719, 9.474, 9.592], [4.008, 9.13, 7.442], [3.618, 4.745, 9.177], [6.119, 5.39, 7.794], [0.86, 5.498, 8.863], [1.792, 7.928, 13.964], [5.725, 2.077, 11.076], [3.455, 10.267, 8.438], [9.355, 3.804, 12.943], [3.202, 9.515, 11.122], [6.698, 5.622, 6.242], [3.082, 10.198, 5.28], [9.968, 0.594, 10.667], [2.336, 0.606, 7.614], [5.654, 0.686, 10.257], [7.866, 4.524, 5.895], [1.045, 1.979, 12.293], [9.377, 0.523, 6.448], [7.292, 7.122, 5.887], [1.704, 3.716, 6.0], [3.676, 7.601, 5.146], [1.979, 0.696, 6.019], [1.961, 10.204, 11.845], [5.908, 8.126, 11.774], [3.804, 6.419, 7.326], [4.608, 0.813, 8.96], [8.725, 10.166, 13.542], [4.984, 6.788, 9.75], [8.884, 2.026, 5.996], [8.414, 7.812, 8.864], [9.402, 3.874, 7.906], [4.685, 5.792, 8.517], [0.396, 0.261, 5.871], [1.872, 3.08, 10.023], [10.157, 6.411, 12.398], [2.661, 4.949, 5.437], [9.754, 5.168, 8.81], [0.123, 4.007, 5.638], [9.428, 4.81, 10.398], [6.02, 5.419, 13.196], [9.152, 7.18, 18.368], [7.887, 7.336, 10.346], [7.172, 8.71, 6.319], [10.095, 4.847, 11.902], [3.506, 3.123, 12.146], [8.358, 9.813, 5.95], [4.127, 9.036, 5.825], [3.829, 6.07, 5.744], [2.122, 2.226, 5.443], [4.714, 7.158, 11.311], [5.039, 2.608, 12.471], [5.762, 9.239, 5.653], [9.409, 8.992, 9.308], [6.721, 7.137, 17.056], [7.295, 2.833, 17.261], [9.973, 1.526, 15.17], [3.78, 9.433, 22.319], [0.279, 5.552, 23.799], [2.027, 1.596, 23.422], [4.976, 6.199, 16.488], [7.276, 4.189, 22.329], [5.602, 5.69, 19.79], [2.029, 6.849, 23.427], [9.018, 5.599, 21.847], [7.28, 7.997, 23.854], [9.016, 0.348, 21.836], [0.278, 7.994, 23.849], [3.827, 9.576, 20.124], [0.278, 4.186, 22.324], [8.111, 1.224, 13.342], [3.9, 8.022, 16.39], [3.728, 1.664, 19.627], [5.531, 8.318, 22.038], [2.197, 3.949, 18.429], [2.027, 5.598, 21.843], [0.485, 9.626, 20.022], [0.24, 8.594, 18.197], [7.276, 2.744, 23.851], [7.278, 9.435, 22.319], [9.025, 3.072, 22.035], [8.797, 5.649, 19.732], [9.027, 8.319, 22.035], [0.277, 9.434, 22.32], [7.273, 0.302, 23.793], [4.238, 7.023, 18.823], [7.315, 8.486, 18.494], [8.745, 9.624, 17.828], [9.024, 1.598, 23.421], [5.526, 3.072, 22.037], [2.071, 0.371, 19.711], [5.53, 5.601, 21.845], [0.157, 4.494, 20.022], [3.41, 1.611, 16.918], [0.104, 3.348, 18.072], [5.538, 4.797, 17.97], [3.78, 0.299, 23.792], [2.03, 3.069, 22.032], [0.278, 2.742, 23.844], [1.547, 1.096, 16.312], [5.525, 0.349, 21.833], [3.779, 7.993, 23.849], [1.137, 1.554, 18.4], [2.028, 8.319, 22.035], [7.212, 4.478, 20.253], [5.53, 6.848, 23.432], [7.029, 9.693, 20.138], [4.137, 3.069, 18.101], [5.526, 1.595, 23.422], [1.269, 7.123, 19.239], [3.901, 4.584, 20.197], [0.27, 0.301, 23.792], [5.486, 0.479, 19.759], [8.194, 3.67, 15.45], [2.027, 5.461, 19.726], [5.452, 2.884, 16.416], [2.385, 9.595, 18.082], [1.19, 4.518, 11.908], [7.275, 5.552, 23.809], [9.027, 6.849, 23.431], [3.775, 2.741, 23.851], [3.778, 4.185, 22.326], [2.025, 0.346, 21.839], [8.623, 4.386, 18.128], [3.778, 5.551, 23.801], [5.404, 9.622, 18.065], [5.087, 0.915, 15.59], [2.7, 10.227, 15.275], [0.45, 6.774, 13.932], [8.614, 5.907, 16.284], [9.595, 7.063, 14.944], [6.094, 2.134, 18.824], [8.147, 8.972, 12.571], [8.915, 2.609, 14.177], [0.223, 10.17, 16.7], [1.621, 4.815, 16.028], [2.296, 8.534, 15.536], [7.165, 6.99, 19.891], [1.232, 7.729, 16.631], [9.181, 1.934, 17.615], [3.306, 5.064, 16.369], [3.878, 8.675, 18.309], [0.244, 5.196, 17.07], [1.268, 5.273, 14.414], [7.25, 1.009, 16.374], [4.94, 1.524, 13.639], [8.513, 9.716, 15.072], [1.179, 3.09, 16.183], [8.988, 0.344, 16.429]]}, "structure_after_r2SCAN": {"cell_angstrom": [10.5, 10.5, 29.0], "elements": "O O Si O O O O Si O O O Si O O O Si O Si Si O O O O O O O Si O Si Si O O O Si O O Si O Si O Si O O O O Si O O Si O Si O O O O Si O O Si O O Si Si O O Si Si O Si Si O O O Hf O Hf O Hf Hf Hf Hf Hf O O O O O Hf O O O O O O O Hf O Hf O Hf O Hf O O Hf O Hf O Hf O O O Hf O O O O Hf O O O O O Hf O Hf Hf O O O Hf O Hf O O O O Hf O Hf O O O O Y O Ge Y O O O Ge O Ge Ge O O O O Ge O O O O O O Ge", "tags": "01110110011110011111010011011001010100000110011000001100011110110000110111122212122222121112121122212221112212111122212212121121121111112222212111111111111111111111111", "positions_angstrom": [[8.967, 6.445, 8.189], [10.178, 10.331, 13.12], [1.902, 3.191, 11.643], [4.644, 5.908, 12.271], [9.405, 0.626, 8.075], [5.706, 5.838, 14.749], [7.26, 6.267, 12.702], [9.169, 3.607, 6.32], [5.308, 5.463, 5.362], [5.948, 3.841, 12.966], [4.612, 10.289, 11.216], [7.387, 7.692, 11.84], [3.298, 8.019, 11.597], [7.286, 8.563, 7.953], [1.901, 3.538, 7.602], [0.472, 0.531, 11.906], [7.239, 0.302, 9.894], [2.057, 4.313, 8.97], [8.895, 0.066, 9.519], [2.716, 9.472, 9.586], [4.008, 9.13, 7.442], [3.626, 4.729, 9.17], [6.119, 5.39, 7.794], [0.86, 5.498, 8.863], [1.536, 8.096, 13.814], [5.644, 2.128, 11.047], [3.455, 10.267, 8.438], [9.227, 3.901, 12.878], [3.147, 9.555, 11.128], [6.698, 5.622, 6.242], [3.082, 10.198, 5.28], [9.913, 0.64, 10.661], [2.336, 0.606, 7.614], [5.622, 0.712, 10.264], [7.866, 4.524, 5.895], [0.982, 2.024, 12.304], [9.377, 0.523, 6.448], [7.292, 7.122, 5.887], [1.704, 3.716, 6.0], [3.676, 7.601, 5.146], [1.979, 0.696, 6.019], [1.878, 10.243, 11.81], [5.843, 8.14, 11.764], [3.804, 6.419, 7.326], [4.608, 0.813, 8.96], [8.576, 10.258, 13.447], [4.92, 6.823, 9.737], [8.884, 2.026, 5.996], [8.414, 7.812, 8.864], [9.402, 3.874, 7.906], [4.685, 5.792, 8.517], [0.396, 0.261, 5.871], [1.837, 3.106, 10.03], [10.021, 6.494, 12.251], [2.661, 4.949, 5.437], [9.754, 5.168, 8.81], [0.123, 4.007, 5.638], [9.368, 4.802, 10.358], [5.915, 5.44, 13.167], [8.796, 7.375, 18.209], [7.828, 7.333, 10.324], [7.172, 8.71, 6.319], [10.014, 4.903, 11.851], [3.424, 3.192, 12.168], [8.358, 9.813, 5.95], [4.127, 9.036, 5.825], [3.829, 6.07, 5.744], [2.122, 2.226, 5.443], [4.639, 7.188, 11.29], [4.951, 2.636, 12.442], [5.762, 9.239, 5.653], [9.378, 9.006, 9.344], [6.369, 7.377, 16.885], [6.935, 3.014, 17.08], [9.684, 1.678, 15.076], [3.393, 9.654, 22.138], [-0.109, 5.773, 23.618], [1.64, 1.818, 23.241], [4.666, 6.385, 16.334], [6.888, 4.41, 22.148], [5.235, 5.889, 19.616], [1.641, 7.07, 23.246], [8.631, 5.82, 21.666], [6.893, 8.218, 23.672], [8.629, 0.57, 21.654], [-0.109, 8.216, 23.668], [3.469, 9.78, 19.949], [-0.11, 4.407, 22.143], [7.968, 1.305, 13.158], [3.58, 8.228, 16.228], [3.357, 1.868, 19.458], [5.144, 8.54, 21.857], [1.825, 4.16, 18.237], [1.64, 5.819, 21.662], [0.12, 9.826, 19.851], [-0.11, 8.77, 18.035], [6.888, 2.965, 23.67], [6.89, 9.656, 22.138], [8.637, 3.294, 21.854], [8.42, 5.831, 19.533], [8.64, 8.54, 21.854], [-0.111, 9.655, 22.139], [6.885, 0.523, 23.612], [3.948, 7.253, 18.632], [6.967, 8.685, 18.334], [8.415, 9.813, 17.715], [8.636, 1.819, 23.24], [5.139, 3.293, 21.856], [1.701, 0.577, 19.527], [5.142, 5.822, 21.664], [-0.228, 4.686, 19.845], [3.04, 1.816, 16.774], [-0.279, 3.535, 17.9], [5.205, 4.998, 17.796], [3.392, 0.52, 23.611], [1.642, 3.29, 21.851], [-0.109, 2.963, 23.663], [1.186, 1.291, 16.136], [5.138, 0.57, 21.652], [3.391, 8.215, 23.668], [0.772, 1.775, 18.254], [1.641, 8.54, 21.854], [6.832, 4.677, 20.078], [5.142, 7.069, 23.25], [6.64, 9.898, 19.965], [3.774, 3.264, 17.914], [5.138, 1.816, 23.241], [0.955, 7.331, 19.077], [3.521, 4.8, 20.02], [-0.118, 0.522, 23.611], [5.114, 0.699, 19.584], [7.883, 3.793, 15.27], [1.64, 5.641, 19.549], [5.098, 3.036, 16.247], [2.05, 9.808, 17.916], [1.102, 4.563, 11.902], [6.887, 5.773, 23.628], [8.639, 7.07, 23.25], [3.387, 2.962, 23.67], [3.391, 4.407, 22.145], [1.638, 0.568, 21.658], [8.224, 4.591, 17.929], [3.39, 5.772, 23.62], [5.043, 9.875, 17.859], [4.747, 0.992, 15.536], [2.374, 10.426, 15.139], [0.199, 6.943, 13.808], [8.218, 6.092, 16.049], [9.301, 7.22, 14.761], [5.726, 2.348, 18.664], [8.08, 9.012, 12.497], [8.651, 2.722, 14.04], [-0.098, 10.363, 16.608], [1.298, 5.01, 15.937], [1.985, 8.731, 15.381], [6.802, 7.18, 19.71], [0.902, 7.932, 16.461], [8.817, 2.114, 17.473], [2.996, 5.26, 16.254], [3.544, 8.892, 18.119], [-0.135, 5.391, 16.912], [1.028, 5.473, 14.314], [6.913, 1.163, 16.244], [4.842, 1.511, 13.564], [8.266, 9.864, 14.975], [0.836, 3.291, 16.026], [8.662, 0.523, 16.322]]}, "run_times": ["melt and quench of 2 cells with the learned potential PET-MAD, 64 runs (167 atoms): 2,322 to 6,673 s each on 4 vCPUs (AMD EPYC, Intel Xeon).", "r²SCAN relaxation, 127 runs (167 atoms): 107 to 737 s each on 16 vCPUs (AMD EPYC, Intel Xeon).", "HSE06 single point, 4 runs (167 atoms): 471 to 529 s each on 16 vCPUs (AMD EPYC)."]}